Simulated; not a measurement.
{"formula": "InWO4", "space_group": "P2_1/c", "property": "electronic permittivity and Born charges", "method": {"name": "HSE06 perturbation theory, with the ions held, on the structure from r²SCAN+U (U = 3 eV on W), in its magnetic order", "program": "dft", "known_error": "In our tests of HSE06 on 15 magnetic insulators, beside four in which it gave no value or didn't finish, the electronic permittivity was typically 6% from the measured one, and no crystal's mean error was much over 10%, except in two compounds of Eu, whose values were 20 and 51% too high, but no tested crystal had a moment on a 4d or 5d metal."}, "notes": ["The indices and the reflectance, at normal incidence, hold well below the gap and above the vibrations, and the polarisability is by Clausius and Mossotti's relation. A single permittivity is a mean over directions, and the single index and the reflectance follow from the mean electronic permittivity. The principal indices are listed lowest first, and the birefringence is their spread.", "Tensors have x along a and y in the plane of a and b, and a Born tensor is that of the atom at its site's listed position, with a row for each direction of the field. An element's sites are numbered in the structure's order.", "The structure's stability wasn't tested in HSE06.", "The values leave out spin–orbit coupling.", "The remaining notes are on the crystal's structure and ground state.", "The gap in r²SCAN+U may be too narrow, but a U on Mo or W can also open a gap in a crystal that is really a metal.", "The magnetic orders were compared without spin–orbit coupling, which is strong on W, and can change which is lowest.", "r²SCAN+U can choose the wrong magnetic order, or give one to a crystal that really has none.", "A U can give moments to a compound with one d electron that really has none, as it does the metal SrVO₃, and VO₂, whose ions really pair."], "caution": "Some of these results are doubtful; see the notes after them.", "values": {"electronic_permittivity": 6.83, "refractive_index": 2.61, "principal_refractive_indices": [2.38, 2.624, 2.819], "birefringence": 0.439, "reflectance_below_the_gap": 0.199, "electronic_polarisability_Å3_per_formula_unit": 11.5, "electronic_permittivity_tensor": [[5.75, 0, -0.43], [0, 6.88, 0], [-0.43, 0, 7.86]], "born_charges_e": [{"site": "In", "mean": 3.73, "tensor": [[4.12, 0.72, 0.64], [0.16, 3.5, -0.61], [0.27, 0.18, 3.57]]}, {"site": "W", "mean": 7.19, "tensor": [[6.65, 0.5, -0.33], [1.08, 8.04, -0.3], [-0.86, -1.82, 6.86]]}, {"site": "O1", "mean": -2.44, "tensor": [[-3.05, 0.91, -0.67], [0.9, -2.11, 0.15], [-0.64, 0.17, -2.14]]}, {"site": "O2", "mean": -3.02, "tensor": [[-2.33, -1.3, 0.51], [-1.45, -3.66, 1.32], [0.94, 2.18, -3.08]]}]}, "structure": {"cell": {"a": 5.777, "b": 4.72, "c": 5.68, "beta": 110.22}, "sites": [["In", "2a", 0, 0, 0], ["W", "2d", 0.5, 0, 0.5], ["O", "4e", 0.1691, 0.1672, 0.3682], ["O", "4e", 0.3725, 0.7176, 0.6731]], "relaxed_in": "r²SCAN+U (U = 3 eV on W)", "starting_structure": "a calculated one from the Alexandria database"}, "ground_state": {"method": "r²SCAN+U", "program": "dft", "energy_above_hull_meV_per_atom": 38, "magnetic_order": "antiferromagnetic"}, "notes_on_the_results": {"notes": ["Where the gap without exact exchange is narrow or closed, as it is here, HSE06's electronic permittivity can be far off.", "The remaining notes are on the crystal's structure and ground state.", "The crystal lies 38 meV per atom above another structure of this formula, one built by analogy with a form of AlWO₄, in space group Cmmm."]}, "run_times": {"this_property": ["HSE06 single point (24 atoms, 32 k-points, spin-polarised): 4.4 min on 16 vCPUs (AMD EPYC).", "HSE06 DFPT permittivity and Born charges with their ground state (24 atoms, 32 k-points, further k-points of its own for the field's response, spin-polarised): 18 min on 32 vCPUs (AMD EPYC).", "Together these used 11 vCPU-hours."]}}